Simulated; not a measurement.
{"material": "amorphous SiO₂/largely crystalline HfO₂ with an oxide layer of 50% Ce and 50% Gd", "family": "dipole layers between amorphous silica and largely crystalline hafnia", "design": {"dopant": "Ce", "codopant": "Gd", "share": 50}, "added_cations_1e14_per_cm2": {"Ce": 3.63, "Gd": 3.63}, "method": "Learned potentials made this structure. NEP89 quenched the two films, and PET-MAD relaxed them, and then, with every mass set to 25 u, melted the middle of the stack at 5000 K, held it at 3200 K for 4.5 ps, cooled it to 1400 K in 9 ps and then to 100 K, and relaxed it. r²SCAN in VASP at 420 eV (PAW, Γ point, dipole correction) then relaxed it for up to 12 steps, towards 0.12 eV/Å. Atoms tagged 0 stayed where the potentials put them, and those tagged 2 moved as one body. A threshold shift is the vacuum step of a blank, which is the same stack with a layer of HfO₂, less this stack's. The learned potential is poor for open 4f shells, so it melted Y in place of Gd, and only the DFT relaxation tells the two apart. There Gd is trivalent, with its 4f electrons held in the core, so their levels are left out of the gap. Our DFT code has no PAW file of Eu, Gd or Yb with 4f in the core, so VASP calculated these cells. The undoped ones are our DFT code's.", "check_against_measurements": "This method missed its check: for six elements, differences between mean shifts were 0.32 V off, where 0.25 was allowed and predicting no change gives 0.44. That supports a large change's direction, and not its size. The other quantities are unchecked. No measured shift was compared for Ce. Measured with Gd alone, in other stacks: about −0.35 V from a cap of unknown dose, though +0.11 V without the gate's silicon overlayer (Caraveo-Frescas et al., Applied Physics Letters, 2012).", "limits": "There is no silicon channel, gate metal or fixed charge, and the layer was put at the interface by hand. The potentials have no explicit long-range electrostatics. PET-MAD's energies favour large dipoles more than r²SCAN's do, so it probably exaggerates differences between layers. The slab's free faces can set its gap. The melt's height is fixed by an assumed volume for each oxide, which the added thickness mostly repeats.", "note": "This is one small glass. Its step scatters from glass to glass by 0.6 to 1.2 V, depending on the layer, so only the mean of many is a prediction. A state's shares are of its weight inside VASP's PAW spheres, and another division would give other shares.", "zero_of_the_shifts": "The blank only adds HfO₂ to HfO₂, which should shift nothing, yet its vacuum step lies 0.26 ± 0.05 V from that of the stack with no layer, for an unknown cause. So the zero of these shifts is unsure by about that much, and those from the blank were mostly more negative than the measured ones.", "threshold_shift_of_all_cells_V": {"mean": -0.372, "standard_error": 0.061, "cells": 125, "mean_from_the_stack_with_no_layer": -0.116}, "r2SCAN": {"vacuum_step_hafnia_less_silica_eV": -1.766, "slab_gap_eV": 1.738, "highest_filled_state_shares": {"O": 0.94, "Si": 0.0, "Hf": 0.01, "Ce": 0.04, "Gd": 0.01}, "lowest_empty_state_shares": {"O": 0.01, "Si": 0.0, "Hf": 0.0, "Ce": 0.98, "Gd": 0.0}, "threshold_shift_V": -0.089, "largest_force_left_eV_per_angstrom": 0.168, "dopants": {"Ce": {"effective_coordination_number": 4.58, "oxygen_bond_angstrom": 2.233, "share_of_its_oxygens_on_Si": 0.4, "share_of_its_oxygens_on_Hf": 0.55}, "Gd": {"effective_coordination_number": 6.4, "oxygen_bond_angstrom": 2.358, "share_of_its_oxygens_on_Si": 0.29, "share_of_its_oxygens_on_Hf": 0.62}}, "Si_O_Si_bridges": 41, "oxygens_on_one_Si": 15, "O_O_bonds": 0}, "structure_from_the_learned_potentials": {"cell_angstrom": [10.5, 10.5, 29.0], "elements": "O O O O O O O O O O Si O O Si O Si O Si Si Si O O Si O Si Si O O O O O O O O O Si Si Si Si O O O O Si Si Si Si O O O O O O Si O Si Si Si O Si Si O O O Si O O O O O O O Hf O O Hf O O O Hf Hf O Hf O Hf Hf Hf Hf O Hf O O Hf O O O Hf Hf Hf O O O O O O O O O O O O Hf Hf O Hf Hf O O O Hf O O Hf O O O O O Hf O O O O O O Hf O O Hf O O O O Hf Ce Ce O O O O Gd O Ce Ce O O O O O O Gd Gd O O Gd O", "tags": "0000001010011001100101110011100000010111111100110101001010111010101111111112112222111122112121221122222111122212112212111111212121221221221122221111111111111111111111", "positions_angstrom": [[5.554, 1.892, 6.006], [6.562, 4.452, 5.498], [10.26, 9.547, 7.444], [0.335, 1.472, 8.562], [4.855, 10.169, 7.371], [3.696, 0.195, 5.03], [3.1, 6.615, 17.97], [0.95, 10.071, 5.117], [0.06, 7.907, 11.978], [6.982, 8.707, 7.472], [5.445, 3.518, 6.3], [0.199, 10.295, 14.621], [2.415, 2.88, 12.007], [2.313, 3.588, 5.934], [0.058, 5.784, 7.709], [4.347, 7.939, 9.958], [2.546, 1.805, 14.489], [0.138, 5.9, 6.095], [1.889, 1.726, 8.166], [3.072, 9.378, 12.148], [4.656, 7.613, 8.276], [9.543, 7.063, 9.792], [0.711, 4.728, 15.403], [7.958, 3.644, 9.33], [2.177, 0.62, 5.49], [10.296, 10.442, 8.772], [6.502, 5.645, 9.909], [3.058, 8.618, 10.697], [9.18, 2.206, 11.138], [8.821, 9.131, 5.413], [3.919, 3.954, 5.842], [5.776, 3.847, 7.89], [0.394, 7.495, 5.745], [2.238, 0.575, 7.098], [6.264, 9.827, 5.23], [10.457, 9.272, 13.173], [7.304, 8.705, 5.858], [3.268, 1.862, 11.064], [0.082, 5.873, 9.29], [8.374, 1.945, 16.43], [8.91, 0.11, 9.606], [4.639, 6.778, 11.009], [1.375, 6.729, 9.857], [2.483, 3.199, 13.616], [7.601, 5.665, 5.94], [6.919, 4.729, 8.694], [8.866, 0.605, 11.172], [7.416, 0.387, 11.847], [7.612, 5.646, 7.563], [1.107, 4.0, 14.003], [9.173, 5.46, 5.494], [9.987, 10.425, 12.104], [2.057, 3.175, 7.481], [10.387, 9.056, 5.901], [0.641, 9.412, 9.758], [5.102, 0.3, 5.886], [6.077, 6.12, 11.392], [5.566, 8.991, 8.236], [10.37, 4.427, 9.978], [0.352, 7.943, 10.385], [9.015, 3.718, 10.577], [7.103, 7.134, 5.403], [7.772, 0.138, 14.81], [1.957, 2.213, 5.068], [3.384, 5.667, 16.592], [1.336, 4.87, 5.584], [5.492, 9.175, 9.853], [7.048, 7.24, 12.053], [3.737, 4.126, 13.988], [8.478, 4.542, 11.836], [2.754, 1.739, 9.523], [4.828, 2.298, 11.076], [1.271, 2.737, 18.274], [10.311, 1.275, 18.002], [8.373, 7.141, 20.311], [1.344, 7.265, 22.438], [6.343, 3.248, 14.682], [1.918, 8.94, 16.598], [8.343, 5.9, 23.914], [10.094, 4.6, 23.542], [4.846, 2.016, 22.441], [4.846, 5.897, 23.91], [8.441, 8.582, 18.717], [8.349, 1.859, 20.116], [3.213, 0.317, 19.845], [9.956, 0.551, 19.888], [6.592, 9.849, 23.54], [6.596, 4.604, 23.541], [5.092, 4.654, 19.565], [6.556, 0.598, 19.633], [6.592, 8.376, 22.148], [8.156, 4.634, 19.982], [1.343, 2.014, 22.442], [4.497, 10.419, 16.186], [1.342, 8.705, 23.963], [8.342, 0.647, 23.917], [5.517, 5.008, 14.434], [9.933, 5.682, 19.88], [10.092, 9.851, 23.541], [3.094, 3.126, 22.156], [10.094, 3.126, 22.154], [8.34, 8.706, 23.96], [4.847, 3.457, 23.967], [9.119, 8.798, 16.782], [6.856, 7.358, 18.179], [4.882, 7.014, 20.33], [2.413, 9.126, 19.39], [4.84, 0.647, 23.913], [10.094, 8.376, 22.151], [3.094, 8.378, 22.151], [3.019, 1.563, 18.204], [8.343, 7.264, 22.435], [3.288, 5.81, 19.881], [7.105, 10.083, 17.895], [4.843, 7.265, 22.436], [3.095, 4.6, 23.543], [1.303, 1.505, 20.243], [1.344, 5.896, 23.911], [10.378, 9.254, 19.113], [4.441, 3.064, 18.571], [4.228, 9.031, 13.225], [9.898, 5.628, 15.125], [9.303, 0.107, 15.996], [1.369, 6.67, 20.154], [8.344, 3.457, 23.967], [6.195, 2.137, 18.114], [10.091, 5.848, 21.955], [1.715, 9.212, 13.098], [8.344, 2.014, 22.442], [2.628, 3.978, 19.305], [1.343, 3.454, 23.97], [3.086, 0.599, 21.956], [8.174, 9.896, 20.19], [3.094, 5.849, 21.956], [10.089, 0.598, 21.957], [1.276, 8.04, 18.226], [4.843, 8.705, 23.964], [6.591, 0.599, 21.956], [6.666, 5.928, 19.662], [4.788, 1.816, 20.308], [1.34, 0.646, 23.915], [6.595, 5.849, 21.953], [6.596, 3.127, 22.153], [3.092, 9.852, 23.541], [6.356, 2.346, 12.506], [8.402, 3.239, 18.073], [5.777, 4.904, 12.421], [0.61, 3.605, 16.591], [5.569, 0.917, 13.686], [10.442, 3.907, 19.182], [5.263, 8.694, 17.29], [3.098, 0.434, 11.772], [2.663, 10.296, 15.085], [6.615, 9.17, 13.55], [9.965, 6.798, 18.197], [4.592, 6.374, 15.798], [3.912, 4.161, 16.95], [7.278, 5.998, 14.454], [9.154, 8.439, 13.841], [6.466, 8.398, 15.438], [8.214, 6.719, 16.209], [8.942, 6.332, 12.978], [1.932, 5.721, 15.886], [7.433, 4.971, 17.517], [6.252, 1.359, 15.827], [4.952, 9.903, 19.34]]}, "structure_after_r2SCAN": {"cell_angstrom": [10.5, 10.5, 29.0], "elements": "O O O O O O O O O O Si O O Si O Si O Si Si Si O O Si O Si Si O O O O O O O O O Si Si Si Si O O O O Si Si Si Si O O O O O O Si O Si Si Si O Si Si O O O Si O O O O O O O Hf O O Hf O O O Hf Hf O Hf O Hf Hf Hf Hf O Hf O O Hf O O O Hf Hf Hf O O O O O O O O O O O O Hf Hf O Hf Hf O O O Hf O O Hf O O O O O Hf O O O O O O Hf O O Hf O O O O Hf Ce Ce O O O O Gd O Ce Ce O O O O O O Gd Gd O O Gd O", "tags": "0000001010011001100101110011100000010111111100110101001010111010101111111112112222111122112121221122222111122212112212111111212121221221221122221111111111111111111111", "positions_angstrom": [[5.554, 1.892, 6.006], [6.562, 4.452, 5.498], [10.26, 9.547, 7.444], [0.335, 1.472, 8.562], [4.855, 10.169, 7.371], [3.696, 0.195, 5.03], [3.283, 7.291, 17.598], [0.95, 10.071, 5.117], [0.079, 7.932, 11.982], [6.982, 8.707, 7.472], [5.445, 3.518, 6.3], [0.334, 10.661, 14.282], [2.41, 3.154, 11.835], [2.313, 3.588, 5.934], [0.058, 5.784, 7.709], [4.324, 7.993, 9.922], [2.493, 2.275, 14.35], [0.138, 5.9, 6.095], [1.889, 1.726, 8.166], [3.056, 9.526, 11.995], [4.656, 7.613, 8.276], [9.548, 7.052, 9.831], [0.755, 5.177, 15.148], [7.983, 3.672, 9.335], [2.177, 0.62, 5.49], [10.296, 10.442, 8.772], [6.44, 5.636, 9.894], [3.039, 8.775, 10.551], [9.347, 2.204, 11.029], [8.821, 9.131, 5.413], [3.919, 3.954, 5.842], [5.776, 3.847, 7.89], [0.394, 7.495, 5.745], [2.238, 0.575, 7.098], [6.264, 9.827, 5.23], [10.505, 9.382, 13.123], [7.304, 8.705, 5.858], [3.264, 2.034, 11.022], [0.11, 5.894, 9.283], [8.499, 2.517, 16.166], [8.858, 0.124, 9.518], [4.59, 6.859, 11.008], [1.396, 6.779, 9.832], [2.486, 3.623, 13.406], [7.601, 5.665, 5.94], [6.919, 4.729, 8.694], [8.803, 0.676, 11.06], [7.317, 0.648, 11.694], [7.612, 5.646, 7.563], [1.137, 4.527, 13.702], [9.173, 5.46, 5.494], [9.788, 10.326, 11.989], [2.057, 3.175, 7.481], [10.387, 9.056, 5.901], [0.619, 9.433, 9.776], [5.102, 0.3, 5.886], [6.066, 6.253, 11.334], [5.566, 8.991, 8.236], [10.404, 4.473, 10.012], [0.353, 7.96, 10.39], [9.064, 3.719, 10.564], [7.103, 7.134, 5.403], [8.02, 0.659, 14.483], [1.957, 2.213, 5.068], [3.434, 6.337, 16.215], [1.336, 4.87, 5.584], [5.502, 9.199, 9.847], [7.076, 7.394, 11.877], [3.748, 4.528, 13.778], [8.455, 4.457, 11.854], [2.787, 1.756, 9.498], [4.821, 2.463, 11.091], [1.414, 3.348, 17.988], [10.489, 1.848, 17.684], [8.495, 7.792, 19.974], [1.466, 7.957, 22.069], [6.267, 3.483, 14.611], [1.886, 9.451, 16.208], [8.466, 6.592, 23.544], [10.216, 5.292, 23.173], [4.968, 2.708, 22.072], [4.968, 6.589, 23.541], [8.521, 9.265, 18.439], [8.489, 2.54, 19.763], [3.353, 1.027, 19.501], [10.078, 1.196, 19.548], [6.714, 10.541, 23.171], [6.719, 5.296, 23.172], [5.176, 5.304, 19.346], [6.684, 1.304, 19.368], [6.715, 9.068, 21.779], [8.333, 5.293, 19.645], [1.465, 2.706, 22.073], [4.411, 10.84, 16.159], [1.465, 9.397, 23.594], [8.464, 1.339, 23.548], [5.511, 5.326, 14.434], [10.066, 6.356, 19.522], [10.214, 10.543, 23.172], [3.217, 3.818, 21.787], [10.216, 3.818, 21.785], [8.463, 9.398, 23.591], [4.97, 4.148, 23.598], [9.26, 9.637, 16.594], [6.987, 8.026, 17.889], [4.986, 7.727, 19.896], [2.695, 9.834, 18.804], [4.963, 1.339, 23.543], [10.216, 9.068, 21.782], [3.216, 9.07, 21.781], [3.215, 2.287, 17.897], [8.466, 7.956, 22.066], [3.414, 6.477, 19.525], [7.057, 10.684, 17.7], [4.965, 7.957, 22.067], [3.217, 5.292, 23.174], [1.432, 2.19, 19.902], [1.467, 6.588, 23.542], [10.527, 9.862, 18.917], [4.625, 3.778, 18.208], [4.296, 9.233, 12.982], [9.836, 5.916, 15.002], [9.559, 0.811, 15.641], [1.499, 7.368, 19.775], [8.467, 4.149, 23.598], [6.341, 2.772, 17.842], [10.213, 6.54, 21.586], [1.747, 9.282, 12.96], [8.466, 2.706, 22.073], [2.77, 4.7, 18.827], [1.466, 4.146, 23.601], [3.209, 1.29, 21.587], [8.319, 10.594, 19.883], [3.216, 6.541, 21.587], [10.212, 1.29, 21.588], [1.34, 8.712, 17.899], [4.966, 9.397, 23.595], [6.713, 1.291, 21.587], [6.806, 6.524, 19.282], [4.894, 2.538, 19.969], [1.463, 1.338, 23.546], [6.718, 6.541, 21.584], [6.719, 3.819, 21.784], [3.215, 10.544, 23.172], [6.369, 2.655, 12.512], [8.495, 3.918, 17.708], [5.876, 5.077, 12.43], [0.758, 3.977, 16.239], [5.511, 1.081, 13.655], [10.583, 4.615, 18.756], [5.092, 9.206, 17.453], [3.004, 0.636, 11.811], [2.854, 10.714, 14.718], [6.588, 9.533, 13.34], [10.018, 7.468, 17.84], [4.51, 6.998, 15.244], [4.195, 4.901, 16.551], [7.216, 6.395, 14.381], [9.3, 8.525, 13.938], [6.496, 9.109, 15.306], [8.339, 7.496, 15.872], [8.915, 6.416, 12.827], [1.913, 6.218, 15.688], [7.259, 5.585, 17.365], [6.376, 1.503, 15.761], [5.09, 10.574, 19.316]]}, "run_times": ["melt and quench of 2 cells with the learned potential PET-MAD, 64 runs (166 atoms): 2,301 to 6,951 s each on 4 vCPUs (AMD EPYC, Intel Xeon).", "r²SCAN relaxation in VASP, 128 runs (166 atoms): 1,410 to 22,341 s each on 16 vCPUs (AMD EPYC, Intel Xeon).", "HSE06 single point in VASP, 4 runs (166 atoms): 1,555 to 2,785 s each on 16 vCPUs (AMD EPYC, Intel Xeon)."]}